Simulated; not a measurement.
{"material": "amorphous Ba₀.₆Hf₀.₄O₁.₄ on GaN", "family": "amorphous insulators on GaN and silicon carbide", "design": {"channel": "GaN", "host": "Ba", "guest": "Hf", "share": 0.4, "nitrogen": 0}, "what": "one periodic stack of amorphous Ba₀.₆Hf₀.₄O₁.₄ and GaN(0001), with two interfaces", "formula": "Ba24Ga120Hf16H18N120O65", "method": "Quenched from the melt with the learned potential PET-MAD, and partly relaxed in r²SCAN with the channel's inner planes held. The barriers use this stack's line-up, HSE06 edges for the channel, and dielectric-dependent PBE0 edges for the vibrating glass. The channel is two mirrored halves, whose backs are capped with hydrogen and face each other across a gap.", "check_against_measurements": {"summary": "Barriers for holes were compared with 18 photoemission values from three groups, mostly of simple oxides on GaN. A change of insulator within one group's values was 0.63 eV off, against 1.03 eV for predicting no change, but among the metal oxides alone it was hardly better than predicting no change. Barriers for electrons failed the same check (1.6 eV off, no better than no change), and oxynitrides, the interface's own dipole and the other properties are unchecked.", "properties": {"barrier for holes": {"bar": "missed, with an error in a change of 0.63 eV, where 0.5 was allowed and predicting no change gives 1.03", "least_change_taken_as_resolved": "0.65 eV"}}, "failed": {"barrier for electrons": "an error in a change of 1.63 eV, against a bar of 0.50 and 1.60 for predicting no change"}}, "known_limit": "Against 12 measured cases on GaN and SiC, ten of this method's conduction edges were within about 0.8 eV, as often high as low. MgO's was about 3 eV too low, and that of an oxide of Al and Ti 1.5 eV too high. So a change in the barrier for electrons between insulators was no better than predicting none.", "caveats": ["By our own rule, a cell is partly crystallised if its cations' strongest Bragg peak is over half a perfect crystal's. Glassy ones have 0.15 to 0.4 of it, and some lie between.", "The hybrid's gaps of these glasses can miss those of real films by about 2 eV either way. Silica's is 9.9 eV against a measured 8.9 (Afanas'ev and Stesmans, 2000), and MgO's barriers on GaN are 2.3 eV for holes and 0.1 for electrons, against a measured 1.2 and 2.8 (Supardan and colleagues, 2019)."], "quench_ps": 13.8, "partly_crystallised": false, "strongest_bragg_peak_of_the_cations": 0.277, "barriers_ev": {"electrons": 1.476, "holes": 0.604}, "r2scan_gap_at_one_k_point_ev": 2.324, "largest_force_left_ev_angstrom": 0.178, "structure_from_learned_potential": {"lattice_angstrom": [[9.567, 5.524, 0.0], [-9.567, 5.524, 0.0], [0.0, 0.0, 49.953]], "sites_fractional": [["Ga", 0.994, 0.4963, 0.5606], ["Ga", 0.1649, 0.8318, 0.5648], ["Ga", 0.989, 0.9961, 0.565], ["Ga", 0.1591, 0.3307, 0.5644], ["Ga", 0.3299, 0.664, 0.5518], ["Ga", 0.331, 0.1676, 0.5629], ["Ga", 0.5036, 0.5213, 0.5595], ["Ga", 0.6505, 0.812, 0.5604], ["Ga", 0.4986, 0.9963, 0.5609], ["Ga", 0.6663, 0.3393, 0.5619], ["Ga", 0.8407, 0.6693, 0.5625], ["Ga", 0.8265, 0.1666, 0.5618], ["N", 0.1626, 0.665, 0.5482], ["N", 0.3312, 0.999, 0.5499], ["N", 0.1616, 0.1656, 0.5512], ["N", 0.3254, 0.4936, 0.5481], ["N", 0.4967, 0.8323, 0.5469], ["N", 0.4962, 0.3423, 0.5505], ["N", 0.6778, 0.6666, 0.5462], ["N", 0.818, 0.9919, 0.5504], ["N", 0.6607, 0.168, 0.5487], ["N", 0.8314, 0.4999, 0.5481], ["N", 0.0038, 0.8383, 0.5498], ["N", 0.9971, 0.3301, 0.5486], ["Ga", 0.1631, 0.6671, 0.5087], ["Ga", 0.3322, 0.9994, 0.5105], ["Ga", 0.1655, 0.1659, 0.5111], ["Ga", 0.3317, 0.4957, 0.5084], ["Ga", 0.5025, 0.8362, 0.5079], ["Ga", 0.4996, 0.3338, 0.5104], ["Ga", 0.6693, 0.6669, 0.5083], ["Ga", 0.8323, 0.9992, 0.5106], ["Ga", 0.6666, 0.1675, 0.5098], ["Ga", 0.8323, 0.5002, 0.5095], ["Ga", 0.0005, 0.8345, 0.5108], ["Ga", 0.0, 0.3328, 0.5098], ["N", 0.0, 0.5, 0.4969], ["N", 0.1667, 0.8333, 0.4969], ["N", 0.0, 0.0, 0.4969], ["N", 0.1667, 0.3333, 0.4969], ["N", 0.3333, 0.6667, 0.4969], ["N", 0.3333, 0.1667, 0.4969], ["N", 0.5, 0.5, 0.4969], ["N", 0.6667, 0.8333, 0.4969], ["N", 0.5, 0.0, 0.4969], ["N", 0.6667, 0.3333, 0.4969], ["N", 0.8333, 0.6667, 0.4969], ["N", 0.8333, 0.1667, 0.4969], ["Ga", 0.0, 0.5, 0.4577], ["Ga", 0.1667, 0.8333, 0.4577], ["Ga", 0.0, 0.0, 0.4577], ["Ga", 0.1667, 0.3333, 0.4577], ["Ga", 0.3333, 0.6667, 0.4577], ["Ga", 0.3333, 0.1667, 0.4577], ["Ga", 0.5, 0.5, 0.4577], ["Ga", 0.6667, 0.8333, 0.4577], ["Ga", 0.5, 0.0, 0.4577], ["Ga", 0.6667, 0.3333, 0.4577], ["Ga", 0.8333, 0.6667, 0.4577], ["Ga", 0.8333, 0.1667, 0.4577], ["N", 0.1667, 0.6667, 0.4449], ["N", 0.3333, 1.0, 0.4449], ["N", 0.1667, 0.1667, 0.4449], ["N", 0.3333, 0.5, 0.4449], ["N", 0.5, 0.8333, 0.4449], ["N", 0.5, 0.3333, 0.4449], ["N", 0.6667, 0.6667, 0.4449], ["N", 0.8333, 1.0, 0.4449], ["N", 0.6667, 0.1667, 0.4449], ["N", 0.8333, 0.5, 0.4449], ["N", 0.0, 0.8333, 0.4449], ["N", 1.0, 0.3333, 0.4449], ["Ga", 0.1667, 0.6667, 0.4057], ["Ga", 0.3333, 1.0, 0.4057], ["Ga", 0.1667, 0.1667, 0.4057], ["Ga", 0.3333, 0.5, 0.4057], ["Ga", 0.5, 0.8333, 0.4057], ["Ga", 0.5, 0.3333, 0.4057], ["Ga", 0.6667, 0.6667, 0.4057], ["Ga", 0.8333, 1.0, 0.4057], ["Ga", 0.6667, 0.1667, 0.4057], ["Ga", 0.8333, 0.5, 0.4057], ["Ga", 0.0, 0.8333, 0.4057], ["Ga", 1.0, 0.3333, 0.4057], ["N", 0.0, 0.5, 0.3929], ["N", 0.1667, 0.8333, 0.3929], ["N", 0.0, 0.0, 0.3929], ["N", 0.1667, 0.3333, 0.3929], ["N", 0.3333, 0.6667, 0.3929], ["N", 0.3333, 0.1667, 0.3929], ["N", 0.5, 0.5, 0.3929], ["N", 0.6667, 0.8333, 0.3929], ["N", 0.5, 0.0, 0.3929], ["N", 0.6667, 0.3333, 0.3929], ["N", 0.8333, 0.6667, 0.3929], ["N", 0.8333, 0.1667, 0.3929], ["Ga", 0.0, 0.5, 0.3537], ["Ga", 0.1667, 0.8333, 0.3537], ["Ga", 0.0, 0.0, 0.3537], ["Ga", 0.1667, 0.3333, 0.3537], ["Ga", 0.3333, 0.6667, 0.3537], ["Ga", 0.3333, 0.1667, 0.3537], ["Ga", 0.5, 0.5, 0.3537], ["Ga", 0.6667, 0.8333, 0.3537], ["Ga", 0.5, 0.0, 0.3537], ["Ga", 0.6667, 0.3333, 0.3537], ["Ga", 0.8333, 0.6667, 0.3537], ["Ga", 0.8333, 0.1667, 0.3537], ["N", 0.1667, 0.6667, 0.3409], ["N", 0.3333, 1.0, 0.3409], ["N", 0.1667, 0.1667, 0.3409], ["N", 0.3333, 0.5, 0.3409], ["N", 0.5, 0.8333, 0.3409], ["N", 0.5, 0.3333, 0.3409], ["N", 0.6667, 0.6667, 0.3409], ["N", 0.8333, 1.0, 0.3409], ["N", 0.6667, 0.1667, 0.3409], ["N", 0.8333, 0.5, 0.3409], ["N", 0.0, 0.8333, 0.3409], ["N", 1.0, 0.3333, 0.3409], ["H", 0.3333, 1.0, 0.3205], ["H", 0.1667, 0.1667, 0.3205], ["H", 0.3333, 0.5, 0.3205], ["H", 0.5, 0.8333, 0.3205], ["H", 0.6667, 0.6667, 0.3205], ["H", 0.6667, 0.1667, 0.3205], ["H", 0.8333, 0.5, 0.3205], ["H", 0.0, 0.8333, 0.3205], ["H", 1.0, 0.3333, 0.3205], ["Ga", 0.0134, 0.5057, 0.0028], ["Ga", 0.1862, 0.8417, 0.0024], ["Ga", 0.9938, 0.0005, 0.9975], ["Ga", 0.1666, 0.3359, 0.0065], ["Ga", 0.3315, 0.6841, 0.006], ["Ga", 0.3293, 0.1632, 0.9983], ["Ga", 0.4995, 0.5099, 0.9943], ["Ga", 0.6659, 0.8407, 0.9959], ["Ga", 0.4854, 0.9822, 0.0038], ["Ga", 0.6591, 0.3325, 0.9992], ["Ga", 0.8426, 0.6626, 0.995], ["Ga", 0.8304, 0.1719, 0.9982], ["N", 0.1627, 0.6698, 0.0172], ["N", 0.3375, 0.0101, 0.0163], ["N", 0.1639, 0.1668, 0.0121], ["N", 0.3327, 0.509, 0.0115], ["N", 0.5076, 0.8316, 0.0161], ["N", 0.494, 0.3392, 0.0105], ["N", 0.6747, 0.6723, 0.0085], ["N", 0.8304, 0.0049, 0.0118], ["N", 0.6568, 0.1612, 0.0112], ["N", 0.8347, 0.495, 0.0119], ["N", 0.0072, 0.8348, 0.0097], ["N", 0.9982, 0.3316, 0.0141], ["Ga", 0.1654, 0.667, 0.0548], ["Ga", 0.3337, 0.0014, 0.0538], ["Ga", 0.1661, 0.1639, 0.052], ["Ga", 0.336, 0.5019, 0.0523], ["Ga", 0.5032, 0.8343, 0.0539], ["Ga", 0.4987, 0.3341, 0.0505], ["Ga", 0.6685, 0.6683, 0.0494], ["Ga", 0.8322, 0.0003, 0.0508], ["Ga", 0.6659, 0.1666, 0.0513], ["Ga", 0.8328, 0.5001, 0.0513], ["Ga", 1.0, 0.8328, 0.0504], ["Ga", 0.9979, 0.3322, 0.0531], ["N", 0.0, 0.5, 0.0648], ["N", 0.1667, 0.8333, 0.0648], ["N", 0.0, 0.0, 0.0648], ["N", 0.1667, 0.3333, 0.0648], ["N", 0.3333, 0.6667, 0.0648], ["N", 0.3333, 0.1667, 0.0648], ["N", 0.5, 0.5, 0.0648], ["N", 0.6667, 0.8333, 0.0648], ["N", 0.5, 0.0, 0.0648], ["N", 0.6667, 0.3333, 0.0648], ["N", 0.8333, 0.6667, 0.0648], ["N", 0.8333, 0.1667, 0.0648], ["Ga", 0.0, 0.5, 0.104], ["Ga", 0.1667, 0.8333, 0.104], ["Ga", 0.0, 0.0, 0.104], ["Ga", 0.1667, 0.3333, 0.104], ["Ga", 0.3333, 0.6667, 0.104], ["Ga", 0.3333, 0.1667, 0.104], ["Ga", 0.5, 0.5, 0.104], ["Ga", 0.6667, 0.8333, 0.104], ["Ga", 0.5, 0.0, 0.104], ["Ga", 0.6667, 0.3333, 0.104], ["Ga", 0.8333, 0.6667, 0.104], ["Ga", 0.8333, 0.1667, 0.104], ["N", 0.1667, 0.6667, 0.1168], ["N", 0.3333, 1.0, 0.1168], ["N", 0.1667, 0.1667, 0.1168], ["N", 0.3333, 0.5, 0.1168], ["N", 0.5, 0.8333, 0.1168], ["N", 0.5, 0.3333, 0.1168], ["N", 0.6667, 0.6667, 0.1168], ["N", 0.8333, 1.0, 0.1168], ["N", 0.6667, 0.1667, 0.1168], ["N", 0.8333, 0.5, 0.1168], ["N", 0.0, 0.8333, 0.1168], ["N", 1.0, 0.3333, 0.1168], ["Ga", 0.1667, 0.6667, 0.156], ["Ga", 0.3333, 1.0, 0.156], ["Ga", 0.1667, 0.1667, 0.156], ["Ga", 0.3333, 0.5, 0.156], ["Ga", 0.5, 0.8333, 0.156], ["Ga", 0.5, 0.3333, 0.156], ["Ga", 0.6667, 0.6667, 0.156], ["Ga", 0.8333, 1.0, 0.156], ["Ga", 0.6667, 0.1667, 0.156], ["Ga", 0.8333, 0.5, 0.156], ["Ga", 0.0, 0.8333, 0.156], ["Ga", 1.0, 0.3333, 0.156], ["N", 0.0, 0.5, 0.1688], ["N", 0.1667, 0.8333, 0.1688], ["N", 0.0, 0.0, 0.1688], ["N", 0.1667, 0.3333, 0.1688], ["N", 0.3333, 0.6667, 0.1688], ["N", 0.3333, 0.1667, 0.1688], ["N", 0.5, 0.5, 0.1688], ["N", 0.6667, 0.8333, 0.1688], ["N", 0.5, 0.0, 0.1688], ["N", 0.6667, 0.3333, 0.1688], ["N", 0.8333, 0.6667, 0.1688], ["N", 0.8333, 0.1667, 0.1688], ["Ga", 0.0, 0.5, 0.208], ["Ga", 0.1667, 0.8333, 0.208], ["Ga", 0.0, 0.0, 0.208], ["Ga", 0.1667, 0.3333, 0.208], ["Ga", 0.3333, 0.6667, 0.208], ["Ga", 0.3333, 0.1667, 0.208], ["Ga", 0.5, 0.5, 0.208], ["Ga", 0.6667, 0.8333, 0.208], ["Ga", 0.5, 0.0, 0.208], ["Ga", 0.6667, 0.3333, 0.208], ["Ga", 0.8333, 0.6667, 0.208], ["Ga", 0.8333, 0.1667, 0.208], ["N", 0.1667, 0.6667, 0.2208], ["N", 0.3333, 1.0, 0.2208], ["N", 0.1667, 0.1667, 0.2208], ["N", 0.3333, 0.5, 0.2208], ["N", 0.5, 0.8333, 0.2208], ["N", 0.5, 0.3333, 0.2208], ["N", 0.6667, 0.6667, 0.2208], ["N", 0.8333, 1.0, 0.2208], ["N", 0.6667, 0.1667, 0.2208], ["N", 0.8333, 0.5, 0.2208], ["N", 0.0, 0.8333, 0.2208], ["N", 1.0, 0.3333, 0.2208], ["H", 0.3333, 1.0, 0.2412], ["H", 0.1667, 0.1667, 0.2412], ["H", 0.3333, 0.5, 0.2412], ["H", 0.5, 0.8333, 0.2412], ["H", 0.6667, 0.6667, 0.2412], ["H", 0.6667, 0.1667, 0.2412], ["H", 0.8333, 0.5, 0.2412], ["H", 0.0, 0.8333, 0.2412], ["H", 1.0, 0.3333, 0.2412], ["O", 0.3313, 0.8342, 0.9791], ["Hf", 0.3911, 0.8991, 0.8794], ["Ba", 0.0019, 0.0288, 0.777], ["O", 0.9596, 0.2716, 0.7841], ["O", 0.7722, 0.5515, 0.804], ["O", 0.4505, 0.2459, 0.9052], ["Hf", 0.0612, 0.719, 0.7393], ["O", 0.7057, 0.7409, 0.8676], ["Hf", 0.8819, 0.4323, 0.9513], ["O", 0.8991, 0.2183, 0.6535], ["O", 0.4323, 0.221, 0.8434], ["O", 0.1029, 0.0586, 0.8967], ["O", 0.2723, 0.3154, 0.8631], ["Hf", 0.5151, 0.1512, 0.6136], ["O", 0.9223, 0.04, 0.7286], ["O", 0.5273, 0.6492, 0.7145], ["O", 0.831, 0.1975, 0.5979], ["Hf", 0.5293, 0.7199, 0.6774], ["O", 0.6564, 0.9422, 0.6924], ["O", 0.5173, 0.5251, 0.8331], ["O", 0.4786, 0.5309, 0.9587], ["O", 0.983, 0.0378, 0.6779], ["O", 0.0751, 0.5249, 0.9672], ["Hf", 0.0135, 0.3498, 0.8197], ["Ba", 0.0254, 0.6208, 0.8757], ["O", 0.0933, 0.8878, 0.7163], ["O", 0.2201, 0.1265, 0.7481], ["O", 0.9324, 0.7689, 0.8347], ["O", 0.4439, 0.0852, 0.7875], ["O", 0.058, 0.5194, 0.644], ["Ba", 0.604, 0.5338, 0.6244], ["O", 0.5772, 0.0148, 0.8961], ["Hf", 0.9884, 0.6766, 0.8024], ["Ba", 0.6374, 0.496, 0.9269], ["Hf", 0.7304, 0.6115, 0.8417], ["O", 0.6698, 0.3444, 0.962], ["O", 0.1918, 0.308, 0.7129], ["Hf", 0.982, 0.6513, 0.6248], ["O", 0.8134, 0.5553, 0.6496], ["Ba", 0.9262, 0.9813, 0.8588], ["Hf", 0.8517, 0.0919, 0.696], ["O", 0.8719, 0.6237, 0.9596], ["O", 0.9601, 0.0001, 0.6003], ["O", 0.8455, 0.6653, 0.5988], ["Hf", 0.2945, 0.1634, 0.8802], ["Ba", 0.2219, 0.4497, 0.7597], ["Hf", 0.3977, 0.2102, 0.7671], ["Ba", 0.4933, 0.8477, 0.7399], ["O", 0.0753, 0.8087, 0.6513], ["Hf", 0.1234, 0.0942, 0.7105], ["O", 0.9011, 0.2055, 0.8454], ["O", 0.9853, 0.4967, 0.597], ["O", 0.2345, 0.721, 0.725], ["Ba", 0.3485, 0.7084, 0.8163], ["O", 0.1573, 0.3605, 0.6014], ["O", 0.8442, 0.2325, 0.9628], ["O", 0.2896, 0.8526, 0.9149], ["O", 0.5336, 0.6699, 0.5874], ["Ba", 0.8737, 0.7518, 0.6846], ["O", 0.4675, 0.9672, 0.8398], ["O", 0.3498, 0.157, 0.5999], ["O", 0.413, 0.5256, 0.662], ["O", 0.9055, 0.5744, 0.7195], ["O", 0.5127, 0.9817, 0.5981], ["Ba", 0.4974, 0.0959, 0.94], ["O", 0.9554, 0.9872, 0.9622], ["Ba", 0.7618, 0.3402, 0.674], ["O", 0.295, 0.0887, 0.9652], ["O", 0.0475, 0.5878, 0.7715], ["Ba", 0.1, 0.907, 0.9374], ["Ba", 0.7503, 0.9721, 0.6256], ["O", 0.0112, 0.5258, 0.8277], ["Ba", 0.1431, 0.0626, 0.635], ["O", 0.216, 0.4151, 0.816], ["Ba", 0.6285, 0.593, 0.7657], ["Ba", 0.4408, 0.3766, 0.6972], ["Ba", 0.8117, 0.0352, 0.9317], ["Ba", 0.8124, 0.3551, 0.7541], ["O", 0.6163, 0.8756, 0.9626], ["O", 0.8617, 0.2623, 0.7111], ["O", 0.1604, 0.7923, 0.6002], ["Hf", 0.3345, 0.0225, 0.8228], ["O", 0.4539, 0.6815, 0.7737], ["O", 0.6837, 0.7545, 0.6535], ["O", 0.3233, 0.6992, 0.8713], ["O", 0.1938, 0.8271, 0.8117], ["Hf", 0.9884, 0.3431, 0.6198], ["Ba", 0.4476, 0.571, 0.8777], ["Ba", 0.1594, 0.5002, 0.6888], ["O", 0.6516, 0.3318, 0.5988], ["O", 0.2284, 0.1302, 0.8083], ["Ba", 0.3156, 0.6799, 0.618], ["O", 0.2632, 0.9754, 0.8653], ["O", 0.2719, 0.1332, 0.6843], ["Hf", 0.3476, 0.3342, 0.8244], ["O", 0.9706, 0.7813, 0.7702], ["O", 0.5525, 0.3199, 0.7425], ["O", 0.4103, 0.3777, 0.7841], ["Ba", 0.6773, 0.2333, 0.862], ["O", 0.3832, 0.7606, 0.6642], ["Ba", 0.2994, 0.9197, 0.6825], ["O", 0.7551, 0.4985, 0.8677], ["O", 0.8847, 0.4363, 0.9135], ["O", 0.5231, 0.1641, 0.6516], ["Ba", 0.3559, 0.6915, 0.9424]]}, "structure_after_r2scan": {"lattice_angstrom": [[9.567, 5.524, 0.0], [-9.567, 5.524, 0.0], [0.0, 0.0, 49.953]], "sites_fractional": [["Ga", 0.9941, 0.4967, 0.5597], ["Ga", 0.1667, 0.8323, 0.5648], ["Ga", 0.9934, 0.9971, 0.5654], ["Ga", 0.1629, 0.3329, 0.5632], ["Ga", 0.3314, 0.6642, 0.553], ["Ga", 0.3322, 0.1679, 0.5632], ["Ga", 0.5045, 0.5204, 0.5598], ["Ga", 0.6518, 0.8119, 0.561], ["Ga", 0.5007, 0.998, 0.5617], ["Ga", 0.6679, 0.3392, 0.5615], ["Ga", 0.8416, 0.6696, 0.5626], ["Ga", 0.8289, 0.1669, 0.562], ["N", 0.1641, 0.6655, 0.5482], ["N", 0.3334, 0.0, 0.55], ["N", 0.1639, 0.1664, 0.5508], ["N", 0.3284, 0.4955, 0.5475], ["N", 0.4982, 0.8334, 0.5475], ["N", 0.4971, 0.3418, 0.5504], ["N", 0.6783, 0.6672, 0.5463], ["N", 0.821, 0.9918, 0.5509], ["N", 0.663, 0.1681, 0.5487], ["N", 0.8314, 0.5008, 0.5476], ["N", 0.0054, 0.8383, 0.5498], ["N", 0.9985, 0.3307, 0.5483], ["Ga", 0.1638, 0.6671, 0.5089], ["Ga", 0.3326, 0.9995, 0.5107], ["Ga", 0.1658, 0.1659, 0.5111], ["Ga", 0.332, 0.4964, 0.5084], ["Ga", 0.5024, 0.8362, 0.5084], ["Ga", 0.4995, 0.334, 0.5106], ["Ga", 0.6695, 0.6671, 0.5086], ["Ga", 0.8323, 0.999, 0.511], ["Ga", 0.6667, 0.1673, 0.51], ["Ga", 0.8322, 0.5004, 0.5094], ["Ga", 0.0007, 0.8345, 0.5109], ["Ga", 0.0, 0.3327, 0.5098], ["N", 0.0, 0.5, 0.4969], ["N", 0.1667, 0.8333, 0.4969], ["N", 0.0, 0.0, 0.4969], ["N", 0.1667, 0.3333, 0.4969], ["N", 0.3333, 0.6667, 0.4969], ["N", 0.3333, 0.1667, 0.4969], ["N", 0.5, 0.5, 0.4969], ["N", 0.6667, 0.8333, 0.4969], ["N", 0.5, 0.0, 0.4969], ["N", 0.6667, 0.3333, 0.4969], ["N", 0.8333, 0.6667, 0.4969], ["N", 0.8333, 0.1667, 0.4969], ["Ga", 0.0, 0.5, 0.4577], ["Ga", 0.1667, 0.8333, 0.4577], ["Ga", 0.0, 0.0, 0.4577], ["Ga", 0.1667, 0.3333, 0.4577], ["Ga", 0.3333, 0.6667, 0.4577], ["Ga", 0.3333, 0.1667, 0.4577], ["Ga", 0.5, 0.5, 0.4577], ["Ga", 0.6667, 0.8333, 0.4577], ["Ga", 0.5, 0.0, 0.4577], ["Ga", 0.6667, 0.3333, 0.4577], ["Ga", 0.8333, 0.6667, 0.4577], ["Ga", 0.8333, 0.1667, 0.4577], ["N", 0.1667, 0.6667, 0.4449], ["N", 0.3333, 1.0, 0.4449], ["N", 0.1667, 0.1667, 0.4449], ["N", 0.3333, 0.5, 0.4449], ["N", 0.5, 0.8333, 0.4449], ["N", 0.5, 0.3333, 0.4449], ["N", 0.6667, 0.6667, 0.4449], ["N", 0.8333, 1.0, 0.4449], ["N", 0.6667, 0.1667, 0.4449], ["N", 0.8333, 0.5, 0.4449], ["N", 0.0, 0.8333, 0.4449], ["N", 1.0, 0.3333, 0.4449], ["Ga", 0.1667, 0.6667, 0.4057], ["Ga", 0.3333, 1.0, 0.4057], ["Ga", 0.1667, 0.1667, 0.4057], ["Ga", 0.3333, 0.5, 0.4057], ["Ga", 0.5, 0.8333, 0.4057], ["Ga", 0.5, 0.3333, 0.4057], ["Ga", 0.6667, 0.6667, 0.4057], ["Ga", 0.8333, 1.0, 0.4057], ["Ga", 0.6667, 0.1667, 0.4057], ["Ga", 0.8333, 0.5, 0.4057], ["Ga", 0.0, 0.8333, 0.4057], ["Ga", 1.0, 0.3333, 0.4057], ["N", 0.0, 0.5, 0.3929], ["N", 0.1667, 0.8333, 0.3929], ["N", 0.0, 0.0, 0.3929], ["N", 0.1667, 0.3333, 0.3929], ["N", 0.3333, 0.6667, 0.3929], ["N", 0.3333, 0.1667, 0.3929], ["N", 0.5, 0.5, 0.3929], ["N", 0.6667, 0.8333, 0.3929], ["N", 0.5, 0.0, 0.3929], ["N", 0.6667, 0.3333, 0.3929], ["N", 0.8333, 0.6667, 0.3929], ["N", 0.8333, 0.1667, 0.3929], ["Ga", 0.0, 0.5, 0.3537], ["Ga", 0.1667, 0.8333, 0.3537], ["Ga", 0.0, 0.0, 0.3537], ["Ga", 0.1667, 0.3333, 0.3537], ["Ga", 0.3333, 0.6667, 0.3537], ["Ga", 0.3333, 0.1667, 0.3537], ["Ga", 0.5, 0.5, 0.3537], ["Ga", 0.6667, 0.8333, 0.3537], ["Ga", 0.5, 0.0, 0.3537], ["Ga", 0.6667, 0.3333, 0.3537], ["Ga", 0.8333, 0.6667, 0.3537], ["Ga", 0.8333, 0.1667, 0.3537], ["N", 0.1667, 0.6667, 0.3409], ["N", 0.3333, 1.0, 0.3409], ["N", 0.1667, 0.1667, 0.3409], ["N", 0.3333, 0.5, 0.3409], ["N", 0.5, 0.8333, 0.3409], ["N", 0.5, 0.3333, 0.3409], ["N", 0.6667, 0.6667, 0.3409], ["N", 0.8333, 1.0, 0.3409], ["N", 0.6667, 0.1667, 0.3409], ["N", 0.8333, 0.5, 0.3409], ["N", 0.0, 0.8333, 0.3409], ["N", 1.0, 0.3333, 0.3409], ["H", 0.3333, 1.0, 0.3205], ["H", 0.1667, 0.1667, 0.3205], ["H", 0.3333, 0.5, 0.3205], ["H", 0.5, 0.8333, 0.3205], ["H", 0.6667, 0.6667, 0.3205], ["H", 0.6667, 0.1667, 0.3205], ["H", 0.8333, 0.5, 0.3205], ["H", 0.0, 0.8333, 0.3205], ["H", 1.0, 0.3333, 0.3205], ["Ga", 0.0161, 0.5065, 0.0035], ["Ga", 0.1896, 0.8425, 0.0023], ["Ga", 0.9968, 0.9994, 0.9973], ["Ga", 0.1682, 0.3359, 0.006], ["Ga", 0.3331, 0.6842, 0.0051], ["Ga", 0.331, 0.1608, 0.9982], ["Ga", 0.5027, 0.5077, 0.9937], ["Ga", 0.6684, 0.8395, 0.9963], ["Ga", 0.4877, 0.9816, 0.0035], ["Ga", 0.6608, 0.3309, 0.9989], ["Ga", 0.843, 0.6611, 0.9955], ["Ga", 0.8331, 0.1717, 0.9983], ["N", 0.1659, 0.6709, 0.0174], ["N", 0.3404, 0.009, 0.0166], ["N", 0.1663, 0.167, 0.0119], ["N", 0.3353, 0.5091, 0.0109], ["N", 0.5095, 0.8311, 0.0161], ["N", 0.4959, 0.3376, 0.0104], ["N", 0.6759, 0.6706, 0.0088], ["N", 0.8336, 0.0048, 0.0117], ["N", 0.6592, 0.1604, 0.0112], ["N", 0.8362, 0.494, 0.0122], ["N", 0.009, 0.8337, 0.0099], ["N", 0.0004, 0.3317, 0.0144], ["Ga", 0.1659, 0.6673, 0.0547], ["Ga", 0.3341, 0.0014, 0.0538], ["Ga", 0.1663, 0.164, 0.0517], ["Ga", 0.3364, 0.5023, 0.0519], ["Ga", 0.5031, 0.8342, 0.0538], ["Ga", 0.499, 0.334, 0.0502], ["Ga", 0.6684, 0.6679, 0.0493], ["Ga", 0.8325, 0.0002, 0.0507], ["Ga", 0.6658, 0.1663, 0.0511], ["Ga", 0.8328, 0.4998, 0.0513], ["Ga", 0.0004, 0.8325, 0.0503], ["Ga", 0.9983, 0.3321, 0.0531], ["N", 0.0, 0.5, 0.0648], ["N", 0.1667, 0.8333, 0.0648], ["N", 0.0, 0.0, 0.0648], ["N", 0.1667, 0.3333, 0.0648], ["N", 0.3333, 0.6667, 0.0648], ["N", 0.3333, 0.1667, 0.0648], ["N", 0.5, 0.5, 0.0648], ["N", 0.6667, 0.8333, 0.0648], ["N", 0.5, 0.0, 0.0648], ["N", 0.6667, 0.3333, 0.0648], ["N", 0.8333, 0.6667, 0.0648], ["N", 0.8333, 0.1667, 0.0648], ["Ga", 0.0, 0.5, 0.104], ["Ga", 0.1667, 0.8333, 0.104], ["Ga", 0.0, 0.0, 0.104], ["Ga", 0.1667, 0.3333, 0.104], ["Ga", 0.3333, 0.6667, 0.104], ["Ga", 0.3333, 0.1667, 0.104], ["Ga", 0.5, 0.5, 0.104], ["Ga", 0.6667, 0.8333, 0.104], ["Ga", 0.5, 0.0, 0.104], ["Ga", 0.6667, 0.3333, 0.104], ["Ga", 0.8333, 0.6667, 0.104], ["Ga", 0.8333, 0.1667, 0.104], ["N", 0.1667, 0.6667, 0.1168], ["N", 0.3333, 1.0, 0.1168], ["N", 0.1667, 0.1667, 0.1168], ["N", 0.3333, 0.5, 0.1168], ["N", 0.5, 0.8333, 0.1168], ["N", 0.5, 0.3333, 0.1168], ["N", 0.6667, 0.6667, 0.1168], ["N", 0.8333, 1.0, 0.1168], ["N", 0.6667, 0.1667, 0.1168], ["N", 0.8333, 0.5, 0.1168], ["N", 0.0, 0.8333, 0.1168], ["N", 1.0, 0.3333, 0.1168], ["Ga", 0.1667, 0.6667, 0.156], ["Ga", 0.3333, 1.0, 0.156], ["Ga", 0.1667, 0.1667, 0.156], ["Ga", 0.3333, 0.5, 0.156], ["Ga", 0.5, 0.8333, 0.156], ["Ga", 0.5, 0.3333, 0.156], ["Ga", 0.6667, 0.6667, 0.156], ["Ga", 0.8333, 1.0, 0.156], ["Ga", 0.6667, 0.1667, 0.156], ["Ga", 0.8333, 0.5, 0.156], ["Ga", 0.0, 0.8333, 0.156], ["Ga", 1.0, 0.3333, 0.156], ["N", 0.0, 0.5, 0.1688], ["N", 0.1667, 0.8333, 0.1688], ["N", 0.0, 0.0, 0.1688], ["N", 0.1667, 0.3333, 0.1688], ["N", 0.3333, 0.6667, 0.1688], ["N", 0.3333, 0.1667, 0.1688], ["N", 0.5, 0.5, 0.1688], ["N", 0.6667, 0.8333, 0.1688], ["N", 0.5, 0.0, 0.1688], ["N", 0.6667, 0.3333, 0.1688], ["N", 0.8333, 0.6667, 0.1688], ["N", 0.8333, 0.1667, 0.1688], ["Ga", 0.0, 0.5, 0.208], ["Ga", 0.1667, 0.8333, 0.208], ["Ga", 0.0, 0.0, 0.208], ["Ga", 0.1667, 0.3333, 0.208], ["Ga", 0.3333, 0.6667, 0.208], ["Ga", 0.3333, 0.1667, 0.208], ["Ga", 0.5, 0.5, 0.208], ["Ga", 0.6667, 0.8333, 0.208], ["Ga", 0.5, 0.0, 0.208], ["Ga", 0.6667, 0.3333, 0.208], ["Ga", 0.8333, 0.6667, 0.208], ["Ga", 0.8333, 0.1667, 0.208], ["N", 0.1667, 0.6667, 0.2208], ["N", 0.3333, 1.0, 0.2208], ["N", 0.1667, 0.1667, 0.2208], ["N", 0.3333, 0.5, 0.2208], ["N", 0.5, 0.8333, 0.2208], ["N", 0.5, 0.3333, 0.2208], ["N", 0.6667, 0.6667, 0.2208], ["N", 0.8333, 1.0, 0.2208], ["N", 0.6667, 0.1667, 0.2208], ["N", 0.8333, 0.5, 0.2208], ["N", 0.0, 0.8333, 0.2208], ["N", 1.0, 0.3333, 0.2208], ["H", 0.3333, 1.0, 0.2412], ["H", 0.1667, 0.1667, 0.2412], ["H", 0.3333, 0.5, 0.2412], ["H", 0.5, 0.8333, 0.2412], ["H", 0.6667, 0.6667, 0.2412], ["H", 0.6667, 0.1667, 0.2412], ["H", 0.8333, 0.5, 0.2412], ["H", 0.0, 0.8333, 0.2412], ["H", 1.0, 0.3333, 0.2412], ["O", 0.3352, 0.8318, 0.9788], ["Hf", 0.3906, 0.8663, 0.8803], ["Ba", 0.985, 0.9803, 0.7807], ["O", 0.9412, 0.2258, 0.7848], ["O", 0.7482, 0.4975, 0.8062], ["O", 0.423, 0.2251, 0.9049], ["Hf", 0.0302, 0.6725, 0.7403], ["O", 0.6806, 0.6662, 0.8751], ["Hf", 0.8864, 0.432, 0.9524], ["O", 0.9322, 0.2426, 0.6512], ["O", 0.4134, 0.1685, 0.844], ["O", 0.0827, 0.0034, 0.8969], ["O", 0.2368, 0.2507, 0.8622], ["Hf", 0.5175, 0.1574, 0.6142], ["O", 0.9123, 0.0067, 0.7339], ["O", 0.5336, 0.618, 0.7161], ["O", 0.8406, 0.1974, 0.5979], ["Hf", 0.5241, 0.6922, 0.68], ["O", 0.6386, 0.9091, 0.6987], ["O", 0.4924, 0.4742, 0.8366], ["O", 0.4863, 0.5248, 0.9578], ["O", 0.9674, 0.0215, 0.6811], ["O", 0.0793, 0.5254, 0.9681], ["Hf", 0.9974, 0.2962, 0.8205], ["Ba", 0.0232, 0.606, 0.8739], ["O", 0.0712, 0.8503, 0.7189], ["O", 0.2016, 0.0911, 0.7505], ["O", 0.9065, 0.7118, 0.8379], ["O", 0.4238, 0.0259, 0.7873], ["O", 0.0792, 0.5356, 0.6414], ["Ba", 0.6061, 0.5291, 0.6248], ["O", 0.5786, 0.9978, 0.895], ["Hf", 0.9635, 0.6218, 0.8039], ["Ba", 0.651, 0.4914, 0.9237], ["Hf", 0.7041, 0.5525, 0.8448], ["O", 0.6728, 0.3389, 0.9618], ["O", 0.1914, 0.2768, 0.7143], ["Hf", 0.9862, 0.653, 0.6244], ["O", 0.8184, 0.5474, 0.649], ["Ba", 0.8929, 0.9194, 0.8623], ["Hf", 0.8346, 0.0538, 0.7036], ["O", 0.8724, 0.6214, 0.9603], ["O", 0.9766, 0.0047, 0.6009], ["O", 0.8474, 0.6691, 0.5988], ["Hf", 0.2739, 0.1118, 0.8801], ["Ba", 0.1977, 0.3951, 0.7603], ["Hf", 0.3786, 0.16, 0.7691], ["Ba", 0.4591, 0.797, 0.7424], ["O", 0.0705, 0.8082, 0.6515], ["Hf", 0.114, 0.0644, 0.7129], ["O", 0.8845, 0.142, 0.8445], ["O", 0.9768, 0.4975, 0.5957], ["O", 0.1995, 0.6697, 0.7252], ["Ba", 0.3376, 0.6514, 0.8196], ["O", 0.1702, 0.3733, 0.5996], ["O", 0.8522, 0.2314, 0.9629], ["O", 0.301, 0.8505, 0.9161], ["O", 0.5321, 0.6661, 0.5876], ["Ba", 0.8622, 0.7307, 0.6852], ["O", 0.4555, 0.9181, 0.8398], ["O", 0.3511, 0.1598, 0.6002], ["O", 0.4165, 0.4981, 0.6642], ["O", 0.8679, 0.5378, 0.7205], ["O", 0.5146, 0.9862, 0.5991], ["Ba", 0.4963, 0.0917, 0.9385], ["O", 0.963, 0.9836, 0.962], ["Ba", 0.7787, 0.3365, 0.6746], ["O", 0.2952, 0.0781, 0.9658], ["O", 0.0153, 0.5374, 0.7718], ["Ba", 0.0963, 0.8796, 0.9396], ["Ba", 0.7812, 0.9861, 0.6288], ["O", 0.9892, 0.4687, 0.8288], ["Ba", 0.1525, 0.0657, 0.6375], ["O", 0.1992, 0.3623, 0.8161], ["Ba", 0.6154, 0.5491, 0.7654], ["Ba", 0.4437, 0.3387, 0.6979], ["Ba", 0.8214, 0.034, 0.9322], ["Ba", 0.7889, 0.3086, 0.756], ["O", 0.6233, 0.8723, 0.9626], ["O", 0.8588, 0.2366, 0.7129], ["O", 0.1668, 0.7942, 0.6001], ["Hf", 0.315, 0.9659, 0.823], ["O", 0.4329, 0.6318, 0.7757], ["O", 0.6762, 0.7489, 0.6542], ["O", 0.323, 0.6632, 0.8774], ["O", 0.1707, 0.7673, 0.8146], ["Hf", 0.002, 0.3558, 0.6175], ["Ba", 0.4052, 0.4913, 0.8825], ["Ba", 0.1558, 0.4552, 0.6853], ["O", 0.6532, 0.3326, 0.5981], ["O", 0.2207, 0.0803, 0.8074], ["Ba", 0.3348, 0.6993, 0.6191], ["O", 0.2481, 0.9221, 0.8652], ["O", 0.2597, 0.0941, 0.6872], ["Hf", 0.3326, 0.2838, 0.825], ["O", 0.9462, 0.7336, 0.7729], ["O", 0.5309, 0.2684, 0.7438], ["O", 0.4038, 0.3329, 0.786], ["Ba", 0.6677, 0.185, 0.8562], ["O", 0.3743, 0.7285, 0.668], ["Ba", 0.271, 0.872, 0.6856], ["O", 0.7371, 0.4377, 0.8683], ["O", 0.896, 0.4482, 0.9151], ["O", 0.5303, 0.1868, 0.6519], ["Ba", 0.3721, 0.6894, 0.9421]]}, "definitions": "The barrier for holes is the channel's valence edge less the insulator's, and that for electrons is the insulator's conduction edge less the channel's. By our own rule, the glass's valence edge passes over one filled level for every 20 anions, which in oxides usually puts it 0.2 to 0.7 eV under the highest, and with nitrogen can put it further. Its conduction edge passes over up to as many empty levels that are spread over fewer than ten atoms.", "run_times": ["r²SCAN and HSE06 on the channel's crystal (4 atoms): 11 s on 16 vCPUs (Intel Xeon).", "melt, quench and vibrations of the glass with PET-MAD, 6 runs (96 atoms): 1,616 to 1,726 s each on 4 vCPUs (AMD EPYC).", "r²SCAN relaxation of the glass in the DFT code, 6 runs (96 atoms): 256 to 1,363 s each on 16 vCPUs (AMD EPYC, Intel Xeon).", "levels of the glass in the DFT code, once with HSE06 and twice with dielectric-dependent PBE0, 6 runs (96 atoms): 517 to 951 s each on 16 vCPUs (AMD EPYC).", "melt and quench of the insulator on the channel with PET-MAD, 10 runs (273 atoms): 573 to 1,420 s each on 16 vCPUs (AMD EPYC, Intel Xeon).", "r²SCAN relaxation of the stack in the DFT code, 10 runs (363 atoms): 571 to 1,676 s each on 16 vCPUs (AMD EPYC, Intel Xeon)."]}